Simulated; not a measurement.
{"formula": "MoPt6Ga", "space_group": "P4/mmm", "property": "optical response and colour of a metal", "method": {"name": "r²SCAN", "program": "dft", "known_error": "In our tests on 21 metals, its reflectance near 633 nm missed the measured one by 4 percentage points in the median, but by 19 to 28 in copper, TiN and AuAl₂, and in an earlier test by 38 in VN."}, "notes": ["The spectrum is that of independent particles, without local fields or spin–orbit coupling. The free electrons' damping isn't calculated, but taken as 0.1 eV. The transitions between bands are smeared by 0.1 eV, and their lifetimes, which would smooth peaks and dips, are left out.", "A reflectance is a flat surface's at normal incidence, and the colour is that of its mirror reflection in daylight. They and ε are means over polarisations. The film is free-standing and has that mean ε, and the sunlight is AM1.5G. The sphere is far smaller than the wavelength, and a value for a range is a mean over photon energy.", "These are the figures of the magnetic order that is given, and can change much with that order. The plasma energy and colour can be far off if the moments are false.", "The lowest plasmon is taken as the first energy at which ε₁ rises through zero with an ε₂ under 2, or under 5 if that zero is sharp.", "The remaining notes are on the crystal's structure and ground state.", "r²SCAN can give a metal moments that are too large, or that the real one lacks, and can choose the wrong order."], "structure": {"cell": {"a": 3.925, "c": 7.869}, "sites": [["Mo", "1a", 0, 0, 0], ["Pt", "1c", 0.5, 0.5, 0], ["Pt", "1d", 0.5, 0.5, 0.5], ["Pt", "4i", 0, 0.5, 0.2465], ["Ga", "1b", 0, 0, 0.5]], "relaxed_in": "r²SCAN", "starting_structure": "a calculated one from the Alexandria database"}, "values": {"unscreened_plasma_energy_of_free_electrons_eV": 3.32, "least_unscreened_plasma_energy_over_polarisations_eV": 2.55, "polarisation_of_plasmon_and_onset": "across c", "lowest_plasmon_eV": null, "interband_onset_eV": null, "reflectance_percent": {"450 nm": 63, "550 nm": 62, "633 nm": 61, "650 nm": 60}, "permittivity_at_633_nm": {"ε1": 10, "ε2": 38}, "interband_ε2": {"0.5 eV": 62, "0.75 eV": 49, "1 eV": 34, "1.25 eV": 40, "1.5 eV": 40, "2 eV": 38, "3 eV": 24, "5 eV": 7.1}, "colour_CIELAB": {"L*": 83, "a*": -1, "b*": -1, "C*": 1}, "sunlight_absorbed_by_an_opaque_piece_percent": 38, "daylight_through_a_10_nm_film_percent": 10, "width_of_hyperbolic_range_eV": 0.0, "absorption_of_a_small_sphere_in_water_um2_per_um3": {"400 to 700 nm": 8.1, "700 to 1350 nm": 3.0}, "mean_interband_ε2_from_800_to_2500_nm": 43}, "ground_state": {"method": "r²SCAN", "program": "dft", "energy_above_hull_meV_per_atom": 49, "magnetic_order": "ferromagnetic"}, "notes_on_the_results": {"notes": ["The free electrons' plasma energy is 3.32 eV (3.6 across c and 2.5 along c). The plasmon is given for light polarised across c, where the crystal conducts best. That polarisation's ε₁ first rises through zero at 0.74 eV, but with an ε₂ of 55 that is too damped to count as a plasmon. That polarisation has no plasmon up to 24 eV.", "For light polarised across c, the ε₂ of the transitions between bands is already over 1 at 0.3 eV, the lowest energy that is looked at, so no onset is given.", "The absorption of a small sphere of it in water has no strong, clear peak between 0.5 and 5 eV, but rises to 76 μm² per μm³ by 5 eV. The sphere's plasmon needs ε₁ near −3.5 and a small ε₂.", "From 0.34 eV to 0.73 eV, ε₁ is negative for one polarisation and positive for another, and that is the widest of several such stretches. But to count as hyperbolic it has to be larger in size than ε₂ in both, and no such range is 0.05 eV wide. Within that stretch it comes nearest at 0.48 eV, where ε is −15 + 77i across c and 12 + 64i along c."]}, "run_times": {"this_property": ["r²SCAN single point with independent-particle optics (8 atoms, 1,024 k-points, 143 bands, k·p interpolation between the k-points, spin-polarised): 96 s on 16 vCPUs (AMD EPYC)."]}}